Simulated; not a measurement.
{"formula": "KBOF2", "space_group": "P2_1/c", "property": "point defect", "of": {"defect": "K vacancy", "site": ["K", "4e", 0.1039, 0.0928, 0.431]}, "method": {"name": "DD-RSH-CAM supercell at one k-point, with the atoms held where r²SCAN left them after a search in PBEsol, and corrected for its size", "program": "VASP 6.6.1, with our DFT code for the band gap and the permittivities, and pydefect 0.10.1 for the correction"}, "notes": ["In our tests on nine oxides of Zn, Cd or main-group metals, DD-RSH-CAM's gap was always wider than the measured one, by 0.7 eV on average. So this gap may be too wide, and levels may lie nearer one edge or both than is given.", "The remaining notes are on the crystal's structure and ground state.", "The gap in r²SCAN is typically 20 to 30% too narrow, by our tests."], "caution": "Some of these results are doubtful; see the notes after them.", "values": {"host_band_gap_eV": 12.05, "stable_charges": [0, -1], "further_charges_may_be_stable": true, "transition_levels": [{"charges": "0/-1", "above_valence_band_eV": 3.94, "below_conduction_band_eV": 8.11}]}, "structure": {"cell": {"a": 9.732, "b": 6.919, "c": 15.077, "beta": 128.7}, "sites": [["K", "4e", 0.1039, 0.0928, 0.431], ["K", "4e", 0.2852, 0.5664, 0.5823], ["K", "4e", 0.347, 0.7163, 0.8527], ["B", "4e", 0.0844, 0.1476, 0.1762], ["B", "4e", 0.2859, 0.1079, 0.6913], ["B", "4e", 0.346, 0.2332, 0.8654], ["O", "4e", 0.1414, 0.2386, 0.6256], ["O", "4e", 0.1999, 0.1392, 0.2967], ["O", "4e", 0.3576, 0.0828, 0.8062], ["F", "4e", 0.051, 0.549, 0.6313], ["F", "4e", 0.0896, 0.7152, 0.3665], ["F", "4e", 0.2292, 0.5818, 0.1357], ["F", "4e", 0.3431, 0.1514, 0.9531], ["F", "4e", 0.421, 0.1662, 0.6827], ["F", "4e", 0.4902, 0.6547, 0.0692]], "relaxed_in": "r²SCAN", "starting_structure": "a measured one from the Crystallography Open Database"}, "ground_state": {"method": "r²SCAN", "program": "our DFT code", "energy_above_hull_meV_per_atom": 0, "magnetic_order": "none"}, "notes_on_the_results": {"notes": ["Charges from +1 to −1 were calculated, in a supercell of 120 atoms whose images lie 11.9 Å apart. There, at one mean-value k-point, away from Γ, VASP relaxed seven defect structures with PBEsol, and then, with r²SCAN, the best at each charge that the defect held. A relaxation stops, often at its first step in the second functional, once it is predicted to gain under 4 meV more in the first or 8 meV in the second, and that gain is counted. One that runs out of steps may have up to 50 meV left. The size correction (after Kumagai and Oba) uses a static permittivity of 4.8 to 5.6 by axis. Of three sites it is on the one that is lowest at a charge of −1, by 0.09 and 0.19 eV in PBEsol. Its other charges were started only there, and on another site its levels may differ.", "VASP then ran DD-RSH-CAM on three of the defect's structures and on the perfect cell, with the atoms held. Those are the states that were stable in r²SCAN or might become so, and the hybrid hasn't tested any other charge. The valence-band top is the perfect cell's highest level, moved by r²SCAN's step from its k-point to the true top, and the gap of 12.0 eV is DD-RSH-CAM's by our DFT code. DD-RSH-CAM's share of exact exchange falls from 100% at short range to 50% at long range, which is the inverse of the crystal's electronic permittivity, and is half way between at 0.3 Å.", "As the Fermi level rises through the gap, the defect's charge goes from 0 to −1. (0/−1) lies 3.94 eV above the valence-band top and 8.11 eV below the conduction-band bottom. No positive state was found to be stable in the gap (but no starting structure put a second hole into the first one's distortion).", "Counting from the valence-band top, the study from r²SCAN's energies, in HSE06's gap of 8.1 eV, has (0/−1) at 2.55 eV. That puts (0/−1) 5.56 eV below HSE06's conduction-band bottom. That study's energy at a charge of 0 isn't plain r²SCAN's, whose self-interaction tends to spread a carrier. The trapped hole's energy is taken from its orbital, as calculated in the same structure without that carrier.", "At a charge of −1, its 3 nearest O (at first 2.73 to 3.02 Å away) move about 0.05 Å outwards, its 6 nearest F (at first 2.73 to 3.09 Å away) move about 0.1 Å outwards, and its 3 nearest B (at first 3.14 to 3.31 Å away) move about 0.05 Å outwards. At a charge of 0, with one unpaired electron and 86% of the atoms' spin on one O, its 3 nearest O (at first 2.73 to 3.02 Å away) move by up to 0.1 Å outwards and 0.1 Å inwards, its 6 nearest F (at first 2.73 to 3.09 Å away) move about 0.05 Å outwards, and its 3 nearest B (at first 3.14 to 3.31 Å away) move about 0.05 Å outwards.", "At a charge of 0, DD-RSH-CAM leaves a force of 0.9 eV/Å, net of any in the perfect cell, on an atom, so that state might gain up to some tenths of an eV by relaxing. With self-interaction taken out, the study in r²SCAN traps a hole 2.55 eV from the valence-band top, at a charge of 0. Methods can differ by half an eV or more on such a carrier, even on one structure."], "on_the_method": {"known_error": "This sort of defect wasn't checked systematically, but donors' levels deeper than 0.1 eV were 0.4 eV from measured ones on average, and anion vacancies' 0.2 eV."}}, "run_times": {"this_property": ["Our DFT code, r²SCAN DFPT permittivity and Born charges with their ground state (60 atoms, 12 k-points, further k-points of its own for the field's response): 84 s on 16 vCPUs (Intel Xeon).", "Our DFT code, RPA@r²SCAN dielectric matrix at one q-point with its ground state (60 atoms, 2 k-points, 3,305 empty bands, 100 eV screening cutoff): 4.1 min on 16 vCPUs (AMD EPYC).", "Our DFT code, DD-RSH-CAM single point (60 atoms, 8 k-points): 3.6 min on 32 vCPUs (Intel Xeon).", "Our DFT code, r²SCAN single point (60 atoms, 12 k-points): 32 s on 4 vCPUs (Intel Xeon Platinum 8375C).", "Our DFT code, HSE06 single point (60 atoms, 8 k-points): 3.5 min on 32 vCPUs (Intel Xeon).", "Our DFT code, r²SCAN single point with band energies (60 atoms, 45 k-points, bands at 4 k-points): 18 s on 16 vCPUs (Intel Xeon).", "Our DFT code, r²SCAN DFPT Γ-point phonons, permittivity and Born charges with their ground state (60 atoms, 12 k-points, further k-points of its own for the field's response): 9 s on one H100 GPU.", "pydefect, finite-size charge corrections, 14 runs: 2 to 4 s each on 4 vCPUs, summing to 37 s.", "Its runs, timed or not, include those on the perfect crystal, and the semilocal search for the defect's structures."]}}